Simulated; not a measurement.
{"formula": "Ba2PdHfO6", "space_group": "Fm-3m", "property": "electric field gradients and quadrupole couplings", "method": {"name": "r²SCAN", "program": "dft", "known_error": "In our tests on 74 crystals, 83 quadrupole couplings of various elements lay typically 10% from the measured ones, and within 25% four times in five, though small ones can be far off."}, "notes": ["The gradients are for atoms at rest. Vzz is the tensor's principal value of largest size. A coupling is the size of eQVzz/h, for the isotope's tabulated quadrupole moment Q (Stone, IAEA, INDC(NDS)-0833, 2021).", "Spin–orbit coupling is left out, which can move the gradients at and beside Hf. In our tests it moved some heavy elements' by next to nothing, and Bi's in Bi₂Se₃ by over half.", "The remaining notes are on the crystal's structure and ground state.", "In our tests on compounds of Rh, Ir, Pd, Pt or Au with oxygen or a halogen, the gap in r²SCAN was typically 30 to 50% narrower than HSE06's, which may itself be too wide."], "values": {"sites": {"Ba": {"Vzz_1e21_V_per_m2": 0.0}, "Pd": {"Vzz_1e21_V_per_m2": 0.0}, "Hf": {"Vzz_1e21_V_per_m2": 0.0}, "O": {"Vzz_1e21_V_per_m2": 12.1, "asymmetry": 0.0, "Vzz_axis": "along ⟨100⟩ (along its bonds to Hf and Pd)", "isotope": "17O", "quadrupole_coupling_size_MHz": 7.47, "highest_NQR_line_MHz": 2.24}}}, "structure": {"cell": {"a": 8.168}, "sites": [["Ba", "8c", 0.25, 0.25, 0.25], ["Pd", "4a", 0, 0, 0], ["Hf", "4b", 0.5, 0.5, 0.5], ["O", "24e", 0.2469, 0, 0]], "relaxed_in": "r²SCAN", "starting_structure": "a calculated one from the Alexandria database"}, "ground_state": {"method": "r²SCAN", "program": "dft", "energy_above_hull_meV_per_atom": 25, "magnetic_order": "none"}, "notes_on_the_results": {"notes": ["Among the atoms of O, Vzz lies along 3 different directions.", "By Löwdin's projections, O's p orbital along the axis of Vzz holds 1.46 electrons, and the two across it 1.74 each on average. These counts move charge from anions to cations, so they compare only between sites with like neighbours, and to about 0.03 electron. In our tests such counts followed large changes of a gradient, but not always those of about 10%."]}, "run_times": {"this_property": ["r²SCAN single point with electric field gradients (10 atoms, 7×7×7 k-mesh): 6 s on 4 vCPUs (AMD EPYC).", "r²SCAN single point (10 atoms, 7×7×7 k-mesh): 5 s on 4 vCPUs (AMD EPYC).", "Together these used 44 vCPU-seconds."]}}